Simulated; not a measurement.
{"formula": "Bi2Si2O7", "space_group": "C2/m", "property": "doping limits", "method": {"name": "r²SCAN supercells of the charged native defects, at one k-point, corrected for their size, and set against HSE06's band edges", "program": "VASP 6.6.1, with our DFT code for the band edges and the permittivity, and pydefect 0.10.1 for the correction", "known_error": "Where two crystals' limits differed by 0.75 eV or more, the one with the lower value had reached the higher measured carrier density in 26 of 26 p-type pairs, mostly against three oxides, and 36 of 47 n-type ones, and in wide gaps the limits can be too hopeful by 0.7 eV or more."}, "notes": ["The limits are from vacancies of Bi, Si and O; the vacancy of a whole Si₂O₇ ion; interstitial Bi, Si and O; the antisites O on Si, O on Bi, Si on O, Si on Bi and Bi on O. Net charges are in brackets, with any spin. With its electrons paired, each is taken at its usual charges, or, if it has none, at growing charges of both signs, up to one that is too great for it, and beyond 4 only as far as its ions' full charges lead. Unpaired electrons are tried where one of those states has a level for them. A listed state needn't be the defect's stable one anywhere in the gap, and at a high charge may include carriers that the host traps beside it. No molecular ion was calculated as an interstitial. The supercell has 88 atoms, and its images lie 10.8 Å apart. There, at one mean-value k-point, away from Γ, VASP relaxed 119 defect structures with PBEsol, and then, with r²SCAN, each defect's best at each charge that it held. A relaxation stops, often at its first step in the second functional, once it is predicted to gain under 4 meV more in the first or 8 meV in the second, and that gain is counted. One that runs out of steps may have up to 50 meV left. The size correction (after Kumagai and Oba) uses a static permittivity of 11 to 26 by axis.", "A limit is the Fermi level at which the first of these native defects costs nothing, and says nothing of whether a dopant dissolves or is shallow.", "The remaining notes are on the crystal's structure and ground state.", "With spin–orbit coupling a gap in r²SCAN is usually too narrow, so it needn't be nearer the real one than the gap without."], "structure": {"cell": {"a": 7.093, "b": 9.271, "c": 4.714, "beta": 99.98}, "sites": [["Bi", "4g", 0, 0.306, 0], ["Si", "4i", 0.2185, 0, 0.4285], ["O", "2c", 0, 0, 0.5], ["O", "4i", 0.3692, 0, 0.7355], ["O", "8j", 0.2503, 0.1455, 0.251]], "relaxed_in": "r²SCAN", "starting_structure": "a calculated one, made by putting other elements into a structure from the Materials Project or the Crystallography Open Database and relaxing it with the learned potential PET-OMat"}, "values": {"host_band_gap_eV": 3.48, "p_type_limit_above_valence_band_eV": null, "n_type_limit_below_conduction_band_eV": null, "growth_for_these_limits": "the best for each doping"}, "ground_state": {"method": "r²SCAN", "program": "our DFT code", "energy_above_hull_meV_per_atom": 53, "magnetic_order": "none"}, "notes_on_the_results": {"notes": ["Aligned by the mean electrostatic potential, HSE06's valence-band top lies 0.52 eV below r²SCAN's, and its conduction-band bottom 0.23 eV above r²SCAN's, whose gap is 2.73 eV with the supercell's settings. These values leave out spin–orbit coupling, which narrows the ground state's gap by 0.46 eV. HSE06 can make a gap this wide too narrow, and both limits too hopeful. In our tests the limits were up to 0.7 eV too hopeful in main-group oxides and nitrides, and the gaps fell shortest in salts, while those of titanates and a tantalate were about right. The chemical potentials are bounded by the crystal's competing phases, calculated in our DFT code with r²SCAN at 0 K, and by O₂ at 1000 K and 1 bar, with free energies from CODATA and the NIST-JANAF tables. Any lower form of its own formula is ignored. These energies put the crystal 53 meV per atom above its competing phases of other formulas, so it is taken as level with them, which narrows the chemical potentials' range or fixes them. No growth is in equilibrium with so unstable a crystal. Its own atoms' chemical potentials are on average 0.05 eV higher than those that are used, and one element's may be many times that, which could shift a limit either way.", "p-type limit: not settled, since the whole cell rearranged around one form of the O vacancy (2+) and one form of Bi on O (5+), which might pin first. The structures that did settle put it at 0.54 eV or more, counted from the valence-band top into the gap. With the Fermi level at that value, the Si₂O₇ vacancy (6+) costs nothing. This is with chemical potentials, counted from the elements at 0 K, of −1.90 eV for Bi, −6.86 eV for Si and −1.10 eV for O, in equilibrium with O₂ gas at 1000 K and 1 bar, solid SiO₂ from the Materials Project and solid Bi₄Si₃O₁₂ from the Materials Project.", "In that growth, with the Fermi level at the valence-band top, the formation energies, in the order in which the donors would pin it, are −3.26 eV for the Si₂O₇ vacancy (6+), −1.13 eV for interstitial Si (4+), −0.54 eV for the O vacancy (2+), −1.34 eV for the Si₂O₇ vacancy (5+, spin 1/2), −0.69 eV for interstitial Bi (3+), 0.32 eV for Bi on O (4+, spin 1/2), 1.28 eV for Bi on O (5+), 0.96 eV for interstitial Bi (2+, spin 1/2), 4.05 eV for Si on O (4+), 1.34 eV for Si on Bi (+), 6.84 eV for O on Si (4+), 6.13 eV for Si on O (3+, spin 1/2), 6.30 eV for O on Si (3+, spin 1/2), 6.21 eV for O on Si (2+), 6.89 eV for Si on O (2+), 6.08 eV for O on Si (+, spin 1/2) and 6.27 eV for O on Bi (+). Where a defect costs more at a greater charge, by these energies it never takes that charge with the Fermi level in the gap. For a lower form of Si on O (4+), Si on O (6+), Si on O (+), Si on O (5+), Bi on O (+), Bi on O (3+) and Bi on O (2+) there is only a rough estimate from PBEsol, by which each would pin the Fermi level later. Around the Si₂O₇ vacancy (6+), its 8 nearest Bi (at first 3.69 to 4.30 Å away) move about 0.1 Å outwards, and its 2 nearest Si (at first 4.38 Å away) move by under 0.05 Å on average, counted from where the ion's middle was.", "n-type limit: not settled, since the whole cell rearranged around O on Si (6−), which might pin first. The structures that did settle put it at 0.65 eV or more, counted from the conduction-band bottom into the gap. With the Fermi level at that value, the Bi vacancy (3−) costs nothing. This is with chemical potentials, counted from the elements at 0 K, of 0.00 eV for Bi, −4.33 eV for Si and −2.37 eV for O, in equilibrium with elemental Bi, solid SiO₂ from the Materials Project and solid Bi₄Si₃O₁₂ from the Materials Project.", "In that growth, with the Fermi level at the conduction-band bottom, the formation energies, in the order in which the acceptors would pin it, are −1.95 eV for the Bi vacancy (3−), −0.90 eV for interstitial O (2−), −1.70 eV for the Si vacancy (4−), −1.39 eV for O on Bi (5−), 0.29 eV for O on Bi (4−, spin 1/2), 0.68 eV for the Si vacancy (3−, spin 1/2), 1.40 eV for O on Bi (3−), 3.35 eV for Bi on O (3−), 1.32 eV for interstitial O (−, spin 1/2), 3.74 eV for Bi on O (2−, spin 1/2), 5.05 eV for O on Si (2−), 6.46 eV for Si on O (2−), 3.41 eV for Bi on O (−), 6.95 eV for O on Bi (−), 7.50 eV for Si on O (−, spin 1/2) and 7.52 eV for O on Si (−, spin 1/2). Where a defect costs more at a greater charge, by these energies it never takes that charge with the Fermi level in the gap. For O on Si (4−), O on Si (3−), O on Si (5−), O on Bi (2−) and Si on O (4−) there is only a rough estimate from PBEsol, by which each would pin the Fermi level later. Around the Bi vacancy (3−), its 6 nearest O (at first 2.29 to 2.46 Å away) move by up to 0.6 Å outwards.", "Interstitial Bi (5+), interstitial Bi (4+), O on Bi (3+) and O on Bi (2+) are left out, since each doesn't hold that charge here, and takes electrons from the valence band or from distant atoms. Whether a defect holds a charge was tested only in PBEsol or r²SCAN, so a state that is left out might be held with the Fermi level between r²SCAN's band edge and HSE06's.", "The remaining notes are on the crystal's structure and ground state.", "Without spin–orbit coupling, a wide gap in r²SCAN of an oxide of Bi is typically within about 10% of the measured edge of absorption."]}, "run_times": {"this_property": ["Our DFT code, r²SCAN single point (11 atoms, 75 k-points): 6 s on 4 vCPUs (Intel Xeon 6975P-C).", "Our DFT code, HSE06 single point with band energies (11 atoms, 75 k-points, bands at 2 k-points): 27 s on 16 vCPUs (AMD EPYC).", "Our DFT code, r²SCAN single point with band energies (11 atoms, 128 k-points, bands at 4 k-points): 7 s on 4 vCPUs (Intel Xeon 6975P-C).", "Our DFT code, r²SCAN DFPT Γ-point phonons, permittivity and Born charges with their ground state (11 atoms, 96 k-points, further k-points of its own for the field's response): 25 s on 16 vCPUs (AMD EPYC).", "pydefect, finite-size charge corrections, 159 runs: 2 to 5 s each on 4 vCPUs, summing to 6.3 min.", "Our DFT code, r²SCAN DFPT permittivity and Born charges with their ground state (11 atoms, 96 k-points, further k-points of its own for the field's response): 9 s on 16 vCPUs (AMD EPYC).", "Our DFT code, RPA@r²SCAN dielectric matrix at one q-point with its ground state (11 atoms, 3 k-points, 637 empty bands, 150 eV screening cutoff): 7 s on 16 vCPUs (AMD EPYC).", "Our DFT code, DD-RSH-CAM single point (11 atoms, 75 k-points): 38 s on 16 vCPUs (Intel Xeon).", "Our DFT code, DD-RSH-CAM's screened stand-in single point with band energies (11 atoms, 75 k-points, bands at 2 k-points): 64 s on 16 vCPUs (AMD EPYC).", "Its runs, timed or not, include those on the perfect crystal, and any on an element, but not those behind its hull of competing phases."]}}